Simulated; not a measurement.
{"material": "ZrO2 with Ca on 3.12% of the cation sites and compensating vacancies on 1.56% of the O sites, as a (001) film at -2% biaxial strain", "series": ["Fluorite oxides with 1 Ca on cation sites and 1 anion vacancy, in a cell of 32 formula units, as a (001) film at -2% strain: the host changes", "ZrO2 with 1 X on cation sites and 1 anion vacancy, in a cell of 32 formula units, as a (001) film at -2% strain: the element X changes", "ZrO2 with 1 Ca on cation sites and 1 anion vacancy, in a cell of 32 formula units, as a (001) film: the strain changes", "ZrO2 with n Ca on cation sites and n anion vacancies, in a cell of 32 formula units, as a (001) film at -2% strain: the number n changes"], "method": "Plane-wave PAW DFT in our DFT code, with static nuclei, in a neutral periodic cell of 32 formula units, Zr31CaO63. Structures were searched with the learned potential PET-MAD, which also proposed the steps, and relaxed on r²SCAN+rVV10's forces at the k-point (¼, ¼, ¼). Values in r²SCAN, PBEsol and LDA are each relaxed again in that functional, on its own lattice, and HSE06's are single points on the r²SCAN+rVV10 structures. Energies, gaps and charges are taken on four k-points that include Γ, after a search for lower electronic states, which also tries spin in the main method, and in the others if the gap is narrow. A gap is between the last filled and the first empty level there, a defect's included. The smooth cutoff is centred at 570 eV, or 510 eV in HSE06. The film is a bulk cell with no surfaces, whose plane is held at this strain from the same composition's stress-free polar phase (positive is tensile). It can stretch and shear out of that plane. The polar phase's long axis is a, its polar and spacer layers alternate along b, and its polar axis is c. Space groups are those of the pure oxides. The starting state was tested for a plateau by relaxing its atoms further, towards 0.001 eV/Å, and then its cell if they moved, and any fall of over 0.5 meV per formula unit was kept. The reversed states and any minimum on a route weren't tested so. The cations are in one fixed quasi-random arrangement. Coordinations are Hoppe's effective ones, with their weighted bond lengths. The dopants' and vacancies' sites aren't searched again in the reversed state, so it can differ in energy. Uniform reversal is a climbing elastic band on which the rows of anions along c are held in step, as is the ions' net shift along a and b. The atoms are otherwise free. A barrier is its top over the starting state. That top wasn't tested for a second unstable direction, so a lower way may lie beside it. The polarisation is half the charge that a reversal moves along c, by Berry phases. Those phases, and the images' and the reversed state's energies, are at (¼, ¼, ¼). The steepest slope is the field along c at which the band's own path would run downhill throughout. Nothing is relaxed in a field, so it only estimates the intrinsic coercive field. Real films switch by nuclei and moving walls, at lower fields. The free path holds no atoms, and its barrier depends on the cell's size. It was searched with PET-MAD, on which its way between the saddles rests. The other methods have only the saddle that is highest in the main one.", "known_errors": ["The checks against measurements give mean differences, for r²SCAN+rVV10 unless another method is named. Our marks were set beforehand. A value's is in brackets, and changes between compositions or stresses have to be within 50% of their size, with 80% going the right way.", "The polarisation by the tetragonal route, against spontaneous ones inferred from Y-doped HfO2 films: 12% off on 3 values (mark 20%). This met our marks.", "That polarisation, against √3 times the remanent one of (111) HfO2 films with Ce, Y or Zr: 2.1 times as large on 5 values (mark 20%); the changes are 46% off; 2 of 2 go the right way. This missed our marks. A remanent value counts only the part of a film that is polar and switches.", "The steepest slope of a uniform reversal's energy against its polarisation, on the route where it's least, against the coercive fields along c of (111) HfO2 films with Ce, Y or Zr: 7.7 times as large on 5 values (mark 50%). This missed our marks. Films switch by nuclei and moving walls.", "Barriers have no measured values. Other dopants weren't checked, nor the effects of vacancies or strain.", "VASP's r²SCAN+rVV10 differs by 4% on 22 barriers (of 74 meV per formula unit on average).", "In undoped crystals, on 24 barriers (of 106 meV per formula unit on average), the differences from the RPA are 5% for r²SCAN+rVV10, 7% for r²SCAN, 5% for PBEsol, 9% for LDA and 12% for HSE06.", "The free path is searched twice, the second time harder, and the lower sound one is kept. ", "Our DFT code warns that the Berry phases' mesh is coarse, but 2×2×4 k-points changed 15 polarisations by 0.3% at most.", "Another quasi-random arrangement of the dopants changed 48 uniform barriers by 11% on average, and 37 meV per formula unit at most."], "starting_state": {"r²SCAN+rVV10": {"a_b_c_A": [5.167, 4.963, 5.173], "angles_deg": [89.9, 90.1, 90.0], "volume_per_cation_site_A3": 33.17, "by_element": {"Ca": {"coordination": 5.9, "bond_A": 2.279, "bader_charge_e": 1.57}, "Zr": {"coordination": 6.7, "bond_A": 2.128, "bader_charge_e": 2.68}, "O": {"coordination": 3.4, "bond_A": 2.128, "bader_charge_e": -1.34}}, "mean_anion_shifts_from_fluorite_A": {"tetragonal_along_a": 0.334, "polar_along_c": 0.291, "antipolar_along_c": 0.287}, "mean_stress_in_the_plane_GPa": -9.4}, "gap_eV": {"r²SCAN+rVV10": 3.93, "HSE06": 5.07}}, "uniform_reversal": {"by the tetragonal structure": {"motion": "The threefold oxygens go back through their fluorite sites, and the same layers end polar.", "barrier_meV_per_formula_unit": {"r²SCAN+rVV10": 35.2, "r²SCAN": 34.9, "PBEsol": 32.8, "HSE06": 32.4}, "polarisation_uC_per_cm2": {"r²SCAN+rVV10": 54.5, "r²SCAN": 53.3, "PBEsol": 55.0, "LDA": 55.2}, "steepest_slope_as_a_field_there_and_back_MV_per_cm": {"r²SCAN+rVV10": [8.1, 6.3], "r²SCAN": [8.0, 5.7], "PBEsol": [7.6, 6.1], "LDA": [9.1, 8.7]}, "reversed_state's_energy_meV_per_formula_unit": {"r²SCAN+rVV10": 18.4, "r²SCAN": 17.6, "PBEsol": 16.7, "LDA": 16.8}, "r²SCAN+rVV10": {"tetragonal_minimum": "yes", "anions'_mean_travel_against_the_cations_A": 0.559, "effective_charge_of_an_anion_over_that_travel_e": -2.05, "images": {"charge_switched_uC_per_cm2": [0.0, 7.1, 15.4, 26.9, 33.5, 42.5, 54.4, 67.2, 77.7, 87.3, 94.9, 102.1, 109.0], "energy_meV_per_formula_unit": [0.0, 5.9, 19.5, 28.5, 25.2, 14.3, 5.0, 14.7, 29.1, 35.1, 31.2, 22.9, 18.4], "largest_force_left_eV_per_A": 0.04}}, "top": {"r²SCAN+rVV10": {"a_b_c_A": [5.167, 4.963, 5.169], "angles_deg": [90.5, 89.9, 90.0], "volume_per_cation_site_A3": 33.14, "by_element": {"Ca": {"coordination": 6.5, "bond_A": 2.278, "bader_charge_e": 1.57}, "Zr": {"coordination": 6.5, "bond_A": 2.126, "bader_charge_e": 2.69}, "O": {"coordination": 3.3, "bond_A": 2.129, "bader_charge_e": -1.35}}, "mean_anion_shifts_from_fluorite_A": {"tetragonal_along_a": 0.279, "polar_along_c": -0.149, "antipolar_along_c": -0.121}, "mean_stress_in_the_plane_GPa": -9.9}, "gap_eV": {"r²SCAN+rVV10": 4.21, "HSE06": 5.34}}}, "with the layers changing roles": {"motion": "The spacer layers turn polar as the polar ones turn into spacers. Halfway is the Pbcn structure, or the tetragonal one where the antipolar shift vanishes.", "barrier_meV_per_formula_unit": {"r²SCAN+rVV10": 46.5, "r²SCAN": 45.5, "PBEsol": 44.0, "HSE06": 43.0}, "polarisation_uC_per_cm2": {"r²SCAN+rVV10": 55.1, "r²SCAN": 53.7, "PBEsol": 55.4, "LDA": 56.0}, "steepest_slope_as_a_field_there_and_back_MV_per_cm": {"r²SCAN+rVV10": [8.7, 7.2], "r²SCAN": [8.1, 7.0], "PBEsol": [8.4, 6.7], "LDA": [11.5, 8.3]}, "reversed_state's_energy_meV_per_formula_unit": {"r²SCAN+rVV10": 24.1, "r²SCAN": 23.4, "PBEsol": 23.7, "LDA": 25.1}, "antipolar_shift_near_halfway_A": {"r²SCAN+rVV10": 0.01, "r²SCAN": 0.01, "PBEsol": 0.01, "LDA": 0.01}, "r²SCAN+rVV10": {"anions'_mean_travel_against_the_cations_A": 0.565, "effective_charge_of_an_anion_over_that_travel_e": -2.05, "images": {"charge_switched_uC_per_cm2": [0.0, 11.4, 22.2, 32.5, 41.2, 48.9, 54.3, 59.4, 67.0, 76.9, 88.0, 99.1, 110.1], "energy_meV_per_formula_unit": [0.0, 12.8, 27.9, 28.3, 19.4, 11.3, 8.7, 10.0, 19.0, 36.6, 46.3, 35.9, 24.1], "largest_force_left_eV_per_A": 0.03}}, "top": {"r²SCAN+rVV10": {"a_b_c_A": [5.167, 4.963, 5.174], "angles_deg": [90.5, 89.8, 90.0], "volume_per_cation_site_A3": 33.17, "by_element": {"Ca": {"coordination": 6.4, "bond_A": 2.293, "bader_charge_e": 1.57}, "Zr": {"coordination": 6.5, "bond_A": 2.123, "bader_charge_e": 2.69}, "O": {"coordination": 3.3, "bond_A": 2.126, "bader_charge_e": -1.35}}, "mean_anion_shifts_from_fluorite_A": {"tetragonal_along_a": 0.284, "polar_along_c": -0.151, "antipolar_along_c": 0.135}, "mean_stress_in_the_plane_GPa": -10.1}, "gap_eV": {"r²SCAN+rVV10": 4.12, "HSE06": 5.24}}}, "across the cation planes": {"motion": "The threefold oxygens go on through a plane of cations, by the Pbcm structure. That moves charge the opposite way to the other two routes.", "barrier_meV_per_formula_unit": {"r²SCAN+rVV10": 119.2, "r²SCAN": 128.9, "PBEsol": 120.5, "LDA": 121.1, "HSE06": 146.7}, "polarisation_uC_per_cm2": {"r²SCAN+rVV10": 63.9, "r²SCAN": 64.6, "PBEsol": 64.1, "LDA": 65.6}, "steepest_slope_as_a_field_there_and_back_MV_per_cm": {"r²SCAN+rVV10": [15.6, 17.6], "r²SCAN": [16.4, 17.6], "PBEsol": [17.5, 18.2], "LDA": [18.1, 18.9]}, "reversed_state's_energy_meV_per_formula_unit": {"r²SCAN+rVV10": -0.1, "r²SCAN": -0.1, "PBEsol": -0.1, "LDA": -0.1}, "r²SCAN+rVV10": {"anions'_mean_travel_against_the_cations_A": 0.691, "effective_charge_of_an_anion_over_that_travel_e": -1.94, "images": {"charge_switched_uC_per_cm2": [0.0, 8.0, 18.1, 32.3, 50.6, 70.8, 86.0, 100.2, 111.2, 120.2, 127.8], "energy_meV_per_formula_unit": [0.0, 7.1, 31.5, 76.2, 110.7, 119.3, 106.4, 66.8, 27.9, 6.5, -0.1], "largest_force_left_eV_per_A": 0.07}}, "top": {"r²SCAN+rVV10": {"a_b_c_A": [5.167, 4.963, 5.124], "angles_deg": [89.9, 89.8, 90.0], "volume_per_cation_site_A3": 32.86, "by_element": {"Ca": {"coordination": 5.6, "bond_A": 2.276, "bader_charge_e": 1.57}, "Zr": {"coordination": 6.2, "bond_A": 2.118, "bader_charge_e": 2.67}, "O": {"coordination": 3.1, "bond_A": 2.111, "bader_charge_e": -1.34}}, "mean_anion_shifts_from_fluorite_A": {"tetragonal_along_a": 0.374, "polar_along_c": 0.667, "antipolar_along_c": 0.662}, "mean_stress_in_the_plane_GPa": -6.0}, "gap_eV": {"r²SCAN+rVV10": 3.54, "HSE06": 4.67}}}}, "easiest_uniform_route": {"r²SCAN+rVV10": "by the tetragonal structure", "r²SCAN": "by the tetragonal structure", "PBEsol": "by the tetragonal structure", "HSE06": "by the tetragonal structure"}, "lowest_free_path_found": {"search": "PET-MAD relaxed 14 paths, towards 3 reversed states. The one that was kept, by its r²SCAN+rVV10 top, began as the route by the tetragonal structure, taken as a moving front. It has 2 high summits in PET-MAD, of which r²SCAN+rVV10 refined 1.", "barrier_meV_per_formula_unit": {"r²SCAN+rVV10": 25.9, "r²SCAN": 27.0, "PBEsol": 24.0, "LDA": 16.7, "HSE06": 24.9}, "r²SCAN+rVV10": {"barrier_eV_per_cell": 0.83, "barrier_over_the_lowest_uniform_one": 0.74, "rows_of_oxygen_at_the_top": {"under a fifth of the way": 0, "on their way": 6, "over four fifths of the way": 2}}, "top": {"r²SCAN+rVV10": {"a_b_c_A": [5.167, 4.963, 5.164], "angles_deg": [90.8, 89.9, 90.0], "volume_per_cation_site_A3": 33.11, "by_element": {"Ca": {"coordination": 6.7, "bond_A": 2.308, "bader_charge_e": 1.58}, "Zr": {"coordination": 6.6, "bond_A": 2.13, "bader_charge_e": 2.69}, "O": {"coordination": 3.4, "bond_A": 2.134, "bader_charge_e": -1.35}}, "mean_anion_shifts_from_fluorite_A": {"tetragonal_along_a": 0.272, "polar_along_c": -0.129, "antipolar_along_c": -0.105}, "mean_stress_in_the_plane_GPa": -9.3}, "gap_eV": {"r²SCAN+rVV10": 4.36, "HSE06": 5.49}}}, "changes": {"from": "ZrO2 with Ca on 3.12% of the cation sites and compensating vacancies on 1.56% of the O sites, as a (001) film at 0% biaxial strain", "the barrier to uniform reversal by the tetragonal structure, in meV per formula unit": {"r²SCAN+rVV10": 2.4, "r²SCAN": 2.9, "PBEsol": 0.4, "HSE06": 0.9, "methods_agree_on_the_sign": "no"}, "the barrier to uniform reversal with the layers changing roles, in meV per formula unit": {"r²SCAN+rVV10": 4.6, "r²SCAN": 5.3, "LDA": -0.2, "HSE06": 3.2, "methods_agree_on_the_sign": "too close to tell"}, "the barrier to uniform reversal across the cation planes, in meV per formula unit": {"r²SCAN+rVV10": -14.8, "r²SCAN": -17.1, "PBEsol": -17.8, "LDA": -14.9, "HSE06": -19.0, "methods_agree_on_the_sign": "yes"}, "the barrier on the lowest free path found, in meV per formula unit": {"r²SCAN+rVV10": -2.1, "r²SCAN": -1.3, "PBEsol": -4.2, "LDA": -6.5, "HSE06": -3.4, "methods_agree_on_the_sign": "too close to tell"}, "the polarisation that reverses by the tetragonal structure, in μC/cm²": {"r²SCAN+rVV10": 5.9, "r²SCAN": 6.5, "PBEsol": 5.6, "LDA": 4.2, "methods_agree_on_the_sign": "yes"}, "the polarisation that reverses across the cation planes, in μC/cm²": {"r²SCAN+rVV10": -1.4, "r²SCAN": -1.9, "PBEsol": -1.1, "LDA": 0.2, "methods_agree_on_the_sign": "too close to tell"}}, "r²SCAN+rVV10_structure_at_the_top_by_the_tetragonal_structure": {"cell_A": [[10.335, 0.0, 0.0], [0.0, 9.927, 0.0], [0.021, -0.086, 10.337]], "fractional_positions": {"Ca": "0.9960 0.0052 0.0278", "Zr": "0.9931 0.0060 0.5301; 0.0088 0.2390 0.2767; 0.0104 0.2439 0.7794; 0.9914 0.5070 0.0291; 0.9941 0.4970 0.5200; 0.0093 0.7491 0.2794; 0.0197 0.7342 0.7637; 0.2543 0.0018 0.2736; 0.2602 0.0110 0.7831; 0.2374 0.2466 0.0290; 0.2401 0.2468 0.5291; 0.2572 0.5067 0.2805; 0.2659 0.5098 0.7839; 0.2340 0.7481 0.0317; 0.2461 0.7512 0.5274; 0.4903 0.0079 0.0298; 0.4878 0.0086 0.5277; 0.5060 0.2451 0.2779; 0.5103 0.2524 0.7793; 0.4884 0.5096 0.0346; 0.4912 0.5072 0.5287; 0.5102 0.7454 0.2835; 0.5182 0.7479 0.7818; 0.7587 0.0058 0.2753; 0.7449 0.0139 0.7658; 0.7411 0.2401 0.0273; 0.7421 0.2515 0.5226; 0.7591 0.5039 0.2778; 0.7638 0.5091 0.7791; 0.7384 0.7431 0.0371; 0.7491 0.7504 0.5285", "O": "0.1437 0.1217 0.1561; 0.1067 0.1133 0.4011; 0.1418 0.1104 0.6478; 0.1176 0.1234 0.8938; 0.0779 0.3565 0.1240; 0.1600 0.3618 0.3797; 0.0810 0.3518 0.6233; 0.1696 0.3626 0.8747; 0.1389 0.6098 0.1487; 0.1090 0.6167 0.4000; 0.1469 0.6140 0.6515; 0.1148 0.6150 0.8998; 0.0997 0.8572 0.1433; 0.1635 0.8606 0.3811; 0.0904 0.8544 0.6203; 0.1449 0.8650 0.8763; 0.3895 0.1397 0.1502; 0.3557 0.1358 0.4000; 0.3902 0.1422 0.6517; 0.3621 0.1432 0.9024; 0.3311 0.3993 0.1231; 0.4126 0.3942 0.3748; 0.3317 0.3996 0.6237; 0.4222 0.4034 0.8737; 0.3866 0.6429 0.1538; 0.3597 0.6362 0.4011; 0.3993 0.6432 0.6521; 0.3640 0.6461 0.9032; 0.3372 0.8987 0.1186; 0.4113 0.8914 0.3785; 0.3377 0.8981 0.6265; 0.4178 0.8991 0.8706; 0.6376 0.1089 0.1466; 0.6061 0.1141 0.3961; 0.6377 0.1241 0.6435; 0.6057 0.1155 0.8963; 0.5805 0.3525 0.1212; 0.6610 0.3588 0.3740; 0.5844 0.3646 0.6266; 0.6747 0.3539 0.8692; 0.6359 0.6110 0.1562; 0.6108 0.6162 0.4049; 0.6492 0.6237 0.6536; 0.6144 0.6133 0.9045; 0.5829 0.8546 0.1267; 0.6633 0.8592 0.3806; 0.5965 0.8725 0.6346; 0.6821 0.8610 0.8809; 0.8785 0.1472 0.1586; 0.8583 0.1299 0.4047; 0.8883 0.1351 0.6491; 0.8578 0.1235 0.8936; 0.8264 0.4034 0.1120; 0.9085 0.3867 0.3729; 0.8328 0.3946 0.6227; 0.9209 0.4018 0.8691; 0.8901 0.6364 0.1531; 0.8578 0.6314 0.4019; 0.8987 0.6280 0.6453; 0.8681 0.6603 0.8966; 0.8371 0.8871 0.1301; 0.9075 0.8849 0.3886; 0.8527 0.8797 0.6553"}}, "run_times": ["tighter r²SCAN+rVV10 relaxations of the phases in our DFT code, 6 runs (95 atoms): 38 to 114 s each on 8 vCPUs (AMD EPYC, Intel Xeon).", "one route's r²SCAN+rVV10 relaxations and elastic bands in our DFT code, with starts and steps from PET-MAD, 3 runs (95 atoms): 681 to 2,011 s each on 8 vCPUs (AMD EPYC, Intel Xeon).", "a search for paths with PET-MAD, and its r²SCAN+rVV10 saddles in our DFT code, 2 runs (95 atoms): 946 to 1,461 s each on 16 vCPUs (AMD EPYC, Intel Xeon).", "r²SCAN+rVV10 single points in our DFT code, with a search for lower electronic states and Bader charges (95 atoms): 1,421 s on 8 vCPUs (Intel Xeon).", "the phases, bands and saddle relaxed again in r²SCAN, in our DFT code, with steps from PET-MAD (95 atoms): 2,956 s on 8 vCPUs (Intel Xeon).", "tighter r²SCAN relaxations of the phases in our DFT code (95 atoms): 228 s on 8 vCPUs (Intel Xeon).", "r²SCAN single points in our DFT code, with a search for lower electronic states (95 atoms): 724 s on 8 vCPUs (Intel Xeon).", "the phases, bands and saddle relaxed again in PBEsol, in our DFT code, with steps from PET-MAD (95 atoms): 2,836 s on 8 vCPUs (Intel Xeon).", "tighter PBEsol relaxations of the phases in our DFT code (95 atoms): 149 s on 8 vCPUs (Intel Xeon).", "PBEsol single points in our DFT code, with a search for lower electronic states (95 atoms): 186 s on 8 vCPUs (Intel Xeon).", "the phases, bands and saddle relaxed again in LDA, in our DFT code, with steps from PET-MAD (95 atoms): 2,680 s on 8 vCPUs (Intel Xeon).", "tighter LDA relaxations of the phases in our DFT code (95 atoms): 215 s on 8 vCPUs (Intel Xeon).", "LDA single points in our DFT code, with a search for lower electronic states (95 atoms): 175 s on 8 vCPUs (Intel Xeon).", "HSE06 single points in our DFT code, with a search for lower electronic states (95 atoms): 3,098 s on 16 vCPUs (AMD EPYC).", "r²SCAN+rVV10 single points in our DFT code, with a search for lower electronic states and Berry phases (95 atoms): 943 s on 16 vCPUs (Intel Xeon).", "r²SCAN single points in our DFT code, with a search for lower electronic states and Berry phases (95 atoms): 2,974 s on 8 vCPUs (Intel Xeon).", "PBEsol single points in our DFT code, with a search for lower electronic states and Berry phases (95 atoms): 995 s on 8 vCPUs (Intel Xeon).", "LDA single points in our DFT code, with a search for lower electronic states and Berry phases (95 atoms): 309 s on 8 vCPUs (AMD EPYC)."]}